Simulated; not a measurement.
{"formula": "C8H6O2", "space_group": "P2_1/c", "property": "relaxed structure and formation energy", "method": {"name": "r²SCAN+rVV10", "program": "dft", "known_error": "On molecular and organic crystals with hydrogen in our tests, none with a Hubbard U, it put 14 formation energies 0.1 eV per atom below their measured enthalpies, and made volumes 5% too small, on average. Its competing phases and elements may have used any of our builds. Put on one zero, their energies agreed within 0.13 meV per atom in nine of ten, but about one magnetic run in fifty ended in another state."}, "notes": ["The hull is built from a list of measured and predicted phases of these elements, in the same method. Most of those were relaxed by a learned potential and then loosely by DFT, which in a few left the potential's cell as it was.", "The formation energy leaves out zero-point energy, which matters with so much hydrogen.", "The cohesive energy is relative to free atoms, and not to free molecules.", "An organic compound can lie far above the hull and still keep, since its bonds change only over high barriers.", "The groups are judged by their atoms' distances, and leave out bonds to metals.", "A label such as C1 counts that element's sites, in the structure's order.", "The formation energy is relative to graphite, H₂ molecules and O₂ molecules.", "Our list of phases has no other structure of this formula, so none was compared.", "In a crystal of molecules, the gap in r²SCAN+rVV10 was typically 35 to 45% narrower than by G₀W₀ in our tests."], "values": {"formation_energy_eV_per_atom": -0.184, "energy_above_hull_meV_per_atom": 256, "cohesive_energy_eV_per_atom": 5.27, "band_gap_eV": 2.81, "gap_is_direct": true, "least_direct_gap_eV": 2.81, "density_g_per_cm3": 1.5, "volume_Å3_per_atom": 9.31, "magnetic_order": "none", "covalent_groups_of_non_metals_per_formula_unit": {"C8H6O2": 1}, "dimensions_of_bonding": 0, "is_polar": false, "nearest_neighbours_Å": {"C–H": 1.08, "C–O": 1.22, "C–C": 1.38}, "neighbours": {"C1, C2, C3 and C7": "1 H at 1.08 to 1.09 Å and 2 C at 1.38 to 1.40 Å (C–C–C 120°)", "C4 and C6": "3 C at 1.39 to 1.47 Å", "C5 and C8": "1 H at 1.10 Å, 1 O at 1.22 Å and 1 C at 1.47 Å (O–C–C 124°)", "H1, H2, H3, H4, H5 and H6": "1 C at 1.08 to 1.10 Å", "O1 and O2": "1 C at 1.22 Å"}, "lowest_mixture_of_other_formulas": [{"formula": "C", "share_of_atoms": 0.469}, {"formula": "H2O", "space_group": "R-3", "share_of_atoms": 0.375, "formation_energy_eV_per_atom": -1.067, "structure_is_from": "the Materials Project"}, {"formula": "CH4", "space_group": "I-43m", "share_of_atoms": 0.156, "formation_energy_eV_per_atom": -0.258, "structure_is_from": "the Materials Project"}], "energy_above_that_mixture_meV_per_atom": 256}, "structure": {"cell": {"a": 10.99, "b": 3.708, "c": 15.472, "beta": 109.13}, "sites": [["C", "4e", 0.0895, 0.2131, 0.4384], ["C", "4e", 0.1164, 0.1046, 0.361], ["C", "4e", 0.1811, 0.1633, 0.5242], ["C", "4e", 0.2343, 0.5606, 0.8689], ["C", "4e", 0.2642, 0.6797, 0.7876], ["C", "4e", 0.2982, 0.5057, 0.0328], ["C", "4e", 0.3244, 0.6204, 0.9549], ["C", "4e", 0.3909, 0.5638, 0.1247], ["H", "4e", -0.0024, 0.1627, 0.931], ["H", "4e", 0.0468, 0.1467, 0.2935], ["H", "4e", 0.1629, 0.2499, 0.5858], ["H", "4e", 0.357, 0.6782, 0.3022], ["H", "4e", 0.3715, 0.0874, 0.6803], ["H", "4e", 0.4146, 0.7556, 0.9613], ["O", "4e", 0.1937, 0.6322, 0.7092], ["O", "4e", 0.4843, 0.7385, 0.6406]], "relaxed_in": "r²SCAN+rVV10", "before_relaxation": {"source": "a measured one from the Crystallography Open Database", "space_group": "P2_1/c", "cell": {"a": 11.374, "b": 3.811, "c": 15.867, "beta": 111.79}, "sites": [["C", "4e", 0.0953, 0.2043, 0.4414], ["C", "4e", 0.1177, 0.1069, 0.365], ["C", "4e", 0.1871, 0.1437, 0.527], ["C", "4e", 0.2316, 0.5573, 0.8731], ["C", "4e", 0.2571, 0.664, 0.7921], ["C", "4e", 0.3003, 0.5219, 0.0358], ["C", "4e", 0.3222, 0.6242, 0.9585], ["C", "4e", 0.3952, 0.5905, 0.1273], ["H", "4e", 0.0174, 0.1876, 0.9356], ["H", "4e", 0.0555, 0.1515, 0.3065], ["H", "4e", 0.1726, 0.2155, 0.5797], ["H", "4e", 0.333, 0.7102, 0.3014], ["H", "4e", 0.3826, 0.0142, 0.6776], ["H", "4e", 0.399, 0.7393, 0.9644], ["O", "4e", 0.1879, 0.6023, 0.7147], ["O", "4e", 0.4883, 0.7278, 0.6422]]}}, "measured": ["Measured at 173 K: a = 11.374 Å, b = 3.811 Å, c = 15.867 Å and β = 111.79° (Britton, Acta Crystallographica C, 2002; COD 2013023). The relaxed volume is 6.7% smaller. In the measured cell, the relaxed fractional coordinates put every atom but H within 0.18 Å of its measured place, and every H within 0.32 Å. A measured place of H is often rough, above all where it was found with X-rays, which hardly see H and put it too near the atom that it is bonded to."], "notes_on_the_results": {"notes": ["DFT reaches this structure both by itself and after a learned potential has taken the relaxation's first steps. No distortion of lower symmetry was looked for, except any that an order of spins or orbitals brings, so the crystal may be unstable against one.", "Its volume ends 7% smaller than in the measured structure from which it began. The calculation leaves out thermal and zero-point expansion.", "The strongest bonds, judged by their lengths, form separate C₈H₆O₂ groups, and the shortest contact between those is H–H at 2.18 Å. Between atoms other than H it is C–O at 3.09 Å.", "No moments survive from a start with parallel spins.", "The band gap is direct, at Γ."]}, "run_times": {"relaxation_and_ground_state": ["The learned potential PET-MAD, first guess at the structure, which DFT may not use (64 atoms): 36 s on 4 vCPUs (Intel Xeon).", "r²SCAN+rVV10 single point, 2 runs (64 atoms, 18 k-points, spin-polarised): 10 to 13 s each on 16 vCPUs (AMD EPYC).", "r²SCAN+rVV10 relaxation, 4 runs (64 atoms): from 14 s (15 k-points, 9 steps) to 23 s (18 k-points, 14 steps) on 16 vCPUs, summing to 71 s.", "r²SCAN+rVV10 single point with band energies, 2 runs (64 atoms, 18 k-points): 9 s (bands at 11 k-points) and 19 s (bands at 55 k-points) on 16 vCPUs (AMD EPYC).", "Together these used 35 vCPU-minutes."]}}